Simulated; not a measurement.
{"material": "amorphous Zr₂Al₂O₇", "defect": "F in place of O", "method": "These results are calculated by density functional theory, in the hybrid HSE06 unless a key names another functional. The film is modelled by 6 periodic cells, with no surface, which were chosen from 8 for a low energy and a wide gap. First the learned potential PET-MAD-S 1.6 quenched them from the melt at about 60 K/ps, with springs to keep hot anions from pairing. r²SCAN then aged each by keeping whichever of over 100 local disturbances lowered it, and r²SCAN+rVV10 relaxed it to zero stress. Plain r²SCAN then relaxed its atoms once more. Each site is a random O atom of a cell. The film only relaxes about the defect, and isn't melted or annealed with it, so an impurity that was there during growth may be bonded otherwise. Our plane-wave PAW DFT code relaxed each charge at fixed volume and spin, first in r²SCAN (500 eV) from distorted starts and from the neighbouring charges' structures, and then in HSE06 (450 eV) from the best of those, at Γ. Spin–orbit coupling and zero-point motion are left out. Charged cells have Kumagai and Oba's correction, and vertical levels that of Gake et al., both in our own code, with the film's dielectric constants from perturbation theory in r²SCAN, at Γ in one to three of its cells.", "known_error": "In our tests, mostly on vacancies, H and main-group guests in oxides and nitrides, a site's thermodynamic level in HSE06 moved by 0.05 eV in VASP at the same structures (root mean square), by 0.2 in a cell four times as large, and by 0.2 with 60% more starts, which moved a mean of six sites by 0.1. Most hardly moved, and a few by 1 eV or more. Those starts moved HSE06's vertical levels by 0.4 eV, and formation energies in both HSE06 and r²SCAN by 0.2, apart from two sites in Si₃N₄. Where we compared them, HSE06's gaps of such cells lay from about 1.5 eV under measured ones (SiO₂ and AlN) to about 1 over (Nb₂O₅), so whether a level near an edge is in a real film's gap isn't settled.", "check_against_measurements": "In HSE06, eleven vertical levels in amorphous oxides were 0.9 eV from measured absorption, photoemission and detrapping energies (root mean square), which misses our bar of 0.6, though an absorption also has the attraction that these leave out. The error in a change was 1.2 eV, against 2.1 for predicting none. HSE06's thermodynamic levels in two silicate glasses failed against redox potentials in melts: under 80% of pairs were in order, and changes were worse than predicting none. A melt compensates each charge and these cells don't, and the errors follow the defect's charge, by about 1 eV for each unit.", "definitions": "A level is the Fermi level at which two relaxed charges are equal in energy, whatever barrier lies between them. A vertical level keeps the atoms of its first charge, and has no attraction between electron and hole. Each method's edges are its own highest filled and lowest empty levels of the same cell with nothing added. They can be tail states, and they and the film's own traps can lie on the miscoordinated atoms that a fast quench leaves. U is the level at which a charge gains an electron less that at which it loses one. It is given only at sites where every carrier is on or beside the defect, so its mean needn't be the difference of the mean levels. A carrier counts as spread if under about half of it lies in a sphere of 15 atoms' volume. So small a cell can't hold a shallow, hydrogen-like state. A state with no unpaired electron is spin-restricted. Each method has its own state of each charge, which is the lowest that it found, except that one with a spread carrier has to be 0.7 eV lower to count, and one with a carrier trapped elsewhere 0.5 eV. Charges that weren't tried can be lower, as the film itself can trap further carriers. A bond is any contact within 0.45 Å of the covalent radii's sum that no third atom bridges at over 80°. Formation energies have the Fermi level at the method's own valence edge, and exchange atoms with F₂ molecules and O₂ molecules. They leave out what the glass itself gained, where undoing the defect shows a gain. An atom's spin or share is that in its Voronoi cell.", "charges_tried": ["+1", "0", "−1"], "site": "3 of 6", "place_angstrom": [4.66, 10.03, 5.07], "bonds_of_the_O_that_was_there_in_r2scan": "Al at 1.87, Al at 1.89, Zr at 2.17, Zr at 2.33 Å", "the_host_cells_atoms_by_number_of_bonds_in_r2scan": {"Al": {"4": 6, "5": 11, "6": 3}, "O": {"2": 1, "3": 41, "4": 27, "5": 1}, "Zr": {"6": 5, "7": 9, "8": 6}}, "structure_before_relaxing_made_from_the_r2scan_host": {"lattice_angstrom": [[10.714, -0.112, -0.117], [-0.111, 10.955, 0.181], [-0.117, 0.184, 10.579]], "positions_angstrom": {"Al1": [8.22, 5.97, 4.53], "Al2": [-0.12, 9.54, 8.45], "Al3": [1.67, 11.92, 8.99], "Al4": [3.03, 5.37, 9.95], "Al5": [2.36, 6.04, 5.57], "Al6": [3.88, 1.42, 3.73], "Al7": [2.24, 8.37, 7.06], "Al8": [3.09, 9.42, 4.25], "Al9": [5.32, 5.04, 1.35], "Al10": [0.44, 10.5, 5.94], "Al11": [8.19, 6.18, 1.5], "Al12": [6.21, 10.92, 4.42], "Al13": [10.07, 7.25, 6.2], "Al14": [9.05, 4.87, 7.51], "Al15": [2.43, 8.72, 9.98], "Al16": [0.48, 9.7, 2.77], "Al17": [6.4, 0.67, 9.99], "Al18": [9.58, 0.92, 4.0], "Al19": [8.04, 8.99, 10.18], "Al20": [10.27, 1.46, 7.39], "O21": [3.46, 7.43, 6.14], "O22": [1.35, 4.75, 6.34], "O23": [5.18, 2.95, 7.46], "O24": [4.55, 4.38, 10.53], "O25": [7.58, 3.0, 1.59], "O26": [10.49, 10.19, 4.18], "O27": [0.03, 1.33, 9.42], "O28": [7.52, 8.66, 8.51], "O29": [3.18, 10.85, 3.2], "O30": [9.52, 5.05, 0.88], "O31": [9.71, 9.64, 9.77], "O32": [1.08, 7.31, 6.11], "O33": [3.54, 7.08, 9.63], "O34": [7.69, 10.77, 10.78], "O35": [8.66, 0.64, 7.5], "O36": [5.28, 4.23, 2.88], "O37": [8.04, 10.95, 4.48], "O38": [4.25, 8.09, 3.63], "O39": [9.62, 4.55, 9.16], "O40": [3.62, 9.01, 1.01], "O41": [9.45, 2.41, 0.06], "O42": [1.24, 5.3, 9.75], "O43": [9.86, 9.13, 6.68], "O44": [9.32, 5.28, 5.77], "O45": [3.22, 2.28, 2.34], "O46": [9.79, 1.19, 2.27], "O47": [10.56, 1.17, 5.52], "O48": [6.85, 3.41, 5.56], "O49": [5.54, 9.14, 7.09], "O50": [0.85, 3.25, 1.36], "O51": [8.86, 7.26, 0.18], "O52": [2.43, 5.87, 3.78], "O53": [8.99, 2.66, 4.07], "O54": [9.31, 3.02, 7.04], "O55": [4.94, 0.8, 0.14], "O56": [1.74, 8.62, 3.27], "O57": [7.41, 7.53, 2.46], "O58": [2.77, 5.2, 1.28], "O59": [2.07, 10.51, 10.01], "O60": [8.18, 5.06, 3.06], "O61": [6.55, 6.13, 5.12], "O62": [6.73, 2.38, 9.48], "O63": [6.9, 5.35, 0.56], "O64": [1.14, 8.31, 8.6], "O65": [1.11, 2.54, 7.71], "O66": [3.78, 1.5, 5.49], "O67": [9.22, 7.45, 4.58], "O68": [6.28, -2.27, 10.36], "O69": [6.42, 0.61, 5.99], "O70": [7.17, 8.8, 5.33], "O71": [0.19, 4.42, 3.54], "O72": [3.35, 1.3, 7.99], "O73": [9.58, 9.36, 1.94], "O74": [1.88, 2.93, 4.71], "O75": [3.47, 9.21, 8.28], "O76": [1.38, 7.54, 0.54], "O77": [9.65, 6.64, 7.86], "O78": [4.77, 6.65, 1.66], "O79": [1.06, -0.05, 1.41], "O80": [2.39, 2.13, 10.19], "O81": [5.61, 6.62, 7.51], "O82": [6.43, 9.87, 2.97], "O83": [0.66, 10.96, 7.73], "O84": [7.36, 4.45, 8.02], "O85": [3.86, 4.81, 5.86], "O86": [3.2, 4.16, 8.53], "O87": [5.94, 11.2, 8.5], "O88": [2.13, 9.81, 5.86], "O89": [5.67, 1.46, 3.52], "Zr90": [3.04, 0.32, 0.98], "Zr91": [10.71, 3.5, 5.26], "Zr92": [9.77, 0.45, 11.0], "Zr93": [5.72, 4.83, 6.61], "Zr94": [4.5, 0.0, 6.83], "Zr95": [7.2, 2.18, 7.24], "Zr96": [2.76, 7.1, 2.16], "Zr97": [7.54, 9.91, 7.02], "Zr98": [5.23, 8.06, 8.8], "Zr99": [9.63, 3.32, 2.13], "Zr100": [2.14, 3.94, 2.8], "Zr101": [8.36, 9.04, 3.54], "Zr102": [10.45, 6.58, 9.86], "Zr103": [5.53, 8.5, 1.83], "Zr104": [5.37, 7.84, 5.46], "Zr105": [7.83, 4.01, 10.19], "Zr106": [4.36, 2.7, 9.4], "Zr107": [0.49, 3.38, 9.95], "Zr108": [6.79, 3.18, 3.46], "Zr109": [2.87, 3.12, 6.61], "F110": [4.66, 10.03, 5.07]}}, "gap_in_hse06_ev": 5.06, "gap_in_r2scan_ev": 3.94, "levels": [{"charges": "+1/0", "above_valence_edge_in_hse06_ev": 4.38, "below_conduction_edge_in_hse06_ev": 0.68, "above_valence_edge_in_r2scan_ev": 3.53, "notes_on_hse06": ["Here a carrier lies mainly on the film's atoms beyond the defect's first neighbours at charge 0, in a trap that the film has anyway or that the defect made."]}, {"charges": "0/−1", "above_valence_edge_in_hse06_ev": 4.8, "below_conduction_edge_in_hse06_ev": 0.26, "above_valence_edge_in_r2scan_ev": 4.07, "notes_on_hse06": ["Here a carrier lies mainly on the film's atoms beyond the defect's first neighbours at charge 0 and −1, in a trap that the film has anyway or that the defect made."]}], "states_in_hse06": [{"charge": "+1", "unpaired_electrons": 0, "lowest_of_the_charges_tried_at_fermi_levels": "below 4.38 eV", "formation_energy_in_hse06_ev": -3.3, "formation_energy_in_r2scan_ev": -2.55, "correction_included_in_hse06_ev": 0.1, "bonds_of_the_added_F": "Al at 1.99, Al at 2.00, Zr at 2.29, Zr at 2.49 Å", "unpaired_electrons_tried_in_either_method": [0], "starts": {"HSE06": 1, "r²SCAN": 8}, "largest_force_ev_per_angstrom": 0.038, "relaxed_positions_of_atoms_that_moved_over_0.15_angstrom": {"Al6": [3.71, 1.58, 3.81], "Al12": [6.26, 11.06, 4.38], "O22": [1.4, 4.55, 6.1], "O29": [3.1, 10.9, 3.32], "O45": [3.26, 2.18, 2.12], "O66": [3.74, 1.27, 5.63], "O71": [0.35, 4.11, 3.61], "O74": [2.64, 2.93, 4.45], "O89": [5.58, 1.56, 3.6], "Zr91": [10.52, 3.49, 5.33], "Zr100": [2.26, 3.91, 2.69]}}, {"charge": "0", "unpaired_electrons": 1, "carriers": "some trapped elsewhere in the film", "lowest_of_the_charges_tried_at_fermi_levels": "above 4.38 eV and below 4.80 eV", "formation_energy_in_hse06_ev": 1.08, "formation_energy_in_r2scan_ev": 0.99, "bonds_of_the_added_F": "Al at 1.93, Al at 2.00, Zr at 2.27, Zr at 2.70 Å", "atoms_with_most_spin": [{"atom": "Zr104", "spin": 0.41, "from_the_added_atom_angstrom": 2.7, "bonds": "O at 2.06, O at 2.09, O at 2.13, O at 2.13, O at 2.26, O at 2.30, F at 2.70 Å"}, {"atom": "Zr93", "spin": 0.26, "from_the_added_atom_angstrom": 5.6, "bonds": "O at 2.02, O at 2.04, O at 2.10, O at 2.14, O at 2.20, O at 2.22 Å"}], "unpaired_electrons_tried_in_either_method": [1], "starts": {"HSE06": 3, "r²SCAN": 10}, "largest_force_ev_per_angstrom": 0.018, "relaxed_positions_of_atoms_that_moved_over_0.15_angstrom": {"Al6": [3.62, 1.57, 3.84], "O22": [1.41, 4.6, 6.2], "O29": [3.05, 10.91, 3.32], "O45": [3.24, 2.23, 2.19], "O61": [6.73, 6.04, 5.15], "O66": [3.78, 1.35, 5.64], "O71": [0.29, 4.24, 3.58], "O74": [2.3, 2.81, 4.51], "O89": [5.54, 1.55, 3.59], "Zr104": [5.4, 7.6, 5.56]}}, {"charge": "−1", "unpaired_electrons": 2, "carriers": "some trapped elsewhere in the film", "lowest_of_the_charges_tried_at_fermi_levels": "above 4.80 eV", "formation_energy_in_hse06_ev": 5.88, "formation_energy_in_r2scan_ev": 5.06, "correction_included_in_hse06_ev": 0.19, "bonds_of_the_added_F": "Al at 1.95, Al at 1.99, Zr at 2.27, Zr at 2.68 Å", "atoms_with_most_spin": [{"atom": "Zr95", "spin": 0.48, "from_the_added_atom_angstrom": 4.7, "bonds": "O at 2.14, O at 2.20, O at 2.21, O at 2.25, O at 2.34, O at 2.35, O at 2.36, O at 2.70 Å"}, {"atom": "Zr104", "spin": 0.42, "from_the_added_atom_angstrom": 2.7, "bonds": "O at 2.07, O at 2.08, O at 2.10, O at 2.15, O at 2.26, O at 2.31, F at 2.68 Å"}, {"atom": "Zr93", "spin": 0.27, "from_the_added_atom_angstrom": 5.6, "bonds": "O at 2.03, O at 2.04, O at 2.10, O at 2.11, O at 2.19, O at 2.22 Å"}, {"atom": "Zr105", "spin": 0.18, "from_the_added_atom_angstrom": 7.7, "bonds": "O at 2.06, O at 2.08, O at 2.15, O at 2.16, O at 2.22, O at 2.29, O at 2.44 Å"}], "other_minima": [{"uncorrected_energy_over_this_in_hse06_ev": 0.11, "unpaired_electrons": 0}], "unpaired_electrons_tried_in_either_method": [0, 2], "starts": {"HSE06": 2, "r²SCAN": 17}, "largest_force_ev_per_angstrom": 0.013, "relaxed_positions_of_atoms_that_moved_over_0.15_angstrom": {"Al1": [8.37, 5.94, 4.5], "Al6": [3.6, 1.57, 3.87], "O22": [1.42, 4.63, 6.25], "O29": [3.02, 10.92, 3.34], "O61": [6.75, 6.1, 5.14], "O62": [6.57, 2.39, 9.58], "O66": [3.77, 1.38, 5.66], "O74": [2.2, 2.81, 4.55], "O89": [5.51, 1.54, 3.61], "Zr104": [5.4, 7.63, 5.56]}}]}